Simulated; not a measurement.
{"formula": "Er2MgS4", "space_group": "Fd-3m", "property": "band gap", "method": {"name": "HSE06, without phonons or spin–orbit coupling", "program": "our DFT code", "known_error": "In our tests on six semiconductors with 4f electrons in the core, HSE06's gap was narrower than the measured one, mostly an edge of absorption, by 0.35 eV on average and by up to 0.6."}, "notes": ["Real 4f levels can lie within the gap, and absorb light below it.", "The remaining notes are on the crystal's structure and ground state.", "Er is calculated as trivalent, with its 4f electrons held in the core, so their moment and levels are left out. Its PAW file is pslibrary's, regenerated with an added f projector that was set by agreement with VASP."], "caution": "The crystal's structure or ground state is in some doubt; see the notes after the results.", "values": {"band_gap_eV": 2.8, "gap_type": "direct", "valence_top_at": "Γ", "conduction_bottom_at": "Γ", "least_direct_gap_eV": 2.8}, "measured": ["Measured on MgEr2S4 (monoclinic): band gap 2.38 eV (single crystal)."], "structure": {"origin_choice": 2, "cell": {"a": 11.045}, "sites": [["Er", "16c", 0, 0, 0], ["Mg", "8b", 0.375, 0.375, 0.375], ["S", "32e", 0.2449, 0.2449, 0.2449]], "relaxed_in": "r²SCAN", "starting_structure": "a calculated one from the Materials Project"}, "ground_state": {"method": "r²SCAN", "program": "our DFT code", "energy_above_hull_meV_per_atom": 0, "band_gap_eV": 2.31, "magnetic_order_without_4f_moments": "none"}, "notes_on_the_results": {"notes": ["The remaining notes are on the crystal's structure and ground state.", "Only estimates put some other structures of this formula higher, so one may still be lower. They rest partly on stored DFT results in our DFT code's r²SCAN+rVV10, shifted by a fit to the scale of our DFT code's r²SCAN, and partly on a structure that a learned potential relaxed, and DFT didn't."]}, "run_times": {"this_property": ["Our DFT code, HSE06 single point with band energies (14 atoms, 3×3×3 k-mesh, bands at 2 k-points): 68 s on 16 vCPUs (Intel Xeon)."]}}